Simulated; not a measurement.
{"formula": "ZrRh3", "space_group": "Pm-3m", "property": "sound speeds, the Debye temperature, and rough estimates of the thermal conductivity", "method": {"name": "Christoffel's equation for sound, starting from the crystal as relaxed in LAK", "program": "VASP 6.6.1", "run_in": "LAK", "by_quantity": ["Debye temperature, longitudinal speed of sound, transverse speed of sound: LAK, from the elastic constants"], "in_general": "The elastic constants, from strained cells in the ground state's own method, give the speeds and the Debye temperature. Cahill's model gives the conductivity of a glass, and Slack's formula a rough one for the crystal, with no scattering calculated and the anharmonicity guessed from Poisson's ratio. In our test on 51 measured crystals, with r²SCAN's elastic constants, Slack's was typically off by a factor of 2.6, either way. The ground state's own program gives the stresses. Our own scripts fit the elastic constants to them, and apply the published formulas."}, "structure": {"cell": {"a": 3.995}, "sites": [["Zr", "1a", 0, 0, 0], ["Rh", "3c", 0, 0.5, 0.5]], "relaxed_in": "LAK", "starting_structure": "a measured one from the Crystallography Open Database"}, "values": {"longitudinal_sound_speed_of_a_polycrystal_in_km/s": 5.65, "shear_sound_speed_of_a_polycrystal_in_km/s": 3.15, "Debye_mean_of_the_sound_speeds_in_km/s": 3.48, "highest_sound_speed_in_any_direction_in_km/s": 5.96, "lowest_sound_speed_in_any_direction_in_km/s": 2.63, "acoustic_impedance_of_a_polycrystal_in_MRayl": 58.9, "Debye_temperature_from_the_elastic_constants_in_K": 412, "least_lattice_thermal_conductivity_at_300_K_by_Cahill's_model_in_W/(m_K)": 0.93, "lattice_thermal_conductivity_at_300_K_by_Slack's_formula_in_W/(m_K)": null}, "notes_on_the_results": {"notes": ["Sound, from the elastic constants by VASP's LAK: in a polycrystal 5.65 km/s lengthwise and 3.15 in shear, from a bulk modulus of 195 GPa, a shear modulus of 103 GPa and a density of 10.42 g/cm³. Its acoustic impedance is 58.9 MRayl.", "The three waves' speeds in km/s are 5.29, 3.55 and 3.55 along a. Over all directions they range from 2.63 to 5.96.", "Debye temperature: 412 K, from a mean speed of 3.48 km/s, which is over the single crystal's directions and weights the slowest waves most.", "Cahill's model gives 0.93 W/(m K) at 300 K for the conductivity that its lattice would have as a glass, which is roughly the least that it could have.", "In LAK it is a metal, whose electrons carry and scatter heat, so Slack's estimate is left out."]}, "run_times": {"this_calculation": ["The learned potential PET-OMat, finite-difference Hessian to precondition DFT's relaxation, 2 runs (4 atoms): 1 s each on 4 vCPUs (Intel Xeon).", "VASP, LAK relaxation in a fixed cell for the elastic constants, 2 runs (4 atoms, 19×19×19 k-mesh, 1 step): 5.7 to 7.5 min each on 32 vCPUs.", "Together these used 7.0 vCPU-hours."]}}